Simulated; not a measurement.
{"formula": "FrBiO3", "space_group": "R-3", "property": "relaxed structure and formation energy", "method": {"name": "r²SCAN", "program": "dft", "known_error": "On oxides and halides in our tests, it missed measured formation enthalpies by 0.07 eV per atom and volumes by 1% on average."}, "notes": ["A learned potential took the relaxation's first steps, and DFT finished it. No distortion of lower symmetry was looked for, except any that an order of spins or orbitals brings, so the crystal may be unstable against one.", "The values with spin–orbit coupling rest on a further run, with no atom moved. All the others leave it out. In our tests on four compounds of Pb, formation energies lay 0.12 eV per atom below measured enthalpies on average without the coupling, and 0.03 below with it.", "The hull is built from a list of measured and predicted phases of these elements, in the same method. Most of those were relaxed by a learned potential and then loosely by DFT, which in a few left the potential's cell as it was.", "The formation energy is relative to bcc Fr (a calculated form, as the solid has never been made), rhombohedral Bi and O₂ molecules.", "Our list of phases has no other structure of this formula, so none was compared.", "Nearly all the compounds of Fr from which the hull is built are copies of like elements' compounds, so a missing competing phase is likelier than usual.", "Francium has no stable isotope, so this crystal is radioactive.", "The gap in r²SCAN is typically 20 to 30% too narrow, by our tests."], "structure": {"cell": {"a": 5.797, "c": 22.419}, "sites": [["Fr", "6c", 0, 0, 0.1263], ["Bi", "6c", 0, 0, 0.3341], ["O", "18f", 0.002, 0.4183, 0.9448]], "relaxed_in": "r²SCAN", "before_relaxation": {"source": "a guess, made by putting other elements into another crystal's structure, with its cell estimated from like compounds, by learned potentials and a fit to DFT's volumes", "space_group": "R-3", "cell": {"a": 5.887, "c": 21.286}, "sites": [["Fr", "6c", 0, 0, 0.1327], ["Bi", "6c", 0, 0, 0.335], ["O", "18f", 0.0042, 0.4179, 0.9408]]}}, "values": {"formation_energy_eV_per_atom": -1.192, "energy_above_hull_meV_per_atom": 0, "band_gap_eV": 1.5, "gap_is_direct": false, "least_direct_gap_eV": 1.59, "density_g_per_cm3": 7.33, "volume_Å3_per_atom": 21.75, "magnetic_order": "none", "formation_energy_with_spin_orbit_eV_per_atom": -1.105, "band_gap_with_spin_orbit_eV": 1.5, "least_direct_gap_with_spin_orbit_eV": 1.53, "dimensions_of_bonding": 3, "is_polar": false, "nearest_neighbours_Å": {"Bi–O": 2.13, "Fr–O": 2.9}, "neighbours": {"Fr": "9 O (3 at 2.90, 3 at 3.74 and 3 at 3.82 Å) and 3 Fr at 3.81 Å", "Bi": "6 O (3 at 2.13 and 3 at 2.14 Å)", "O": "2 Bi at 2.13 and 2.14 Å (103° apart) and 3 Fr (1 at 2.90, 1 at 3.74 and 1 at 3.82 Å)"}, "shortest_distances_of_other_pairs_Å": {"Bi–Bi": 3.35}, "lowest_mixture_of_other_formulas": [{"formula": "Fr2Bi4O7", "space_group": "C2/c", "share_of_atoms": 0.487, "formation_energy_eV_per_atom": -1.379, "structure_is_by_analogy": true}, {"formula": "FrO2", "space_group": "I4/mmm", "share_of_atoms": 0.375, "formation_energy_eV_per_atom": -0.891, "structure_is_by_analogy": true}, {"formula": "Bi4O7", "space_group": "P-1", "share_of_atoms": 0.138, "formation_energy_eV_per_atom": -1.197, "structure_is_from": "the Materials Project"}], "energy_above_that_mixture_meV_per_atom": -21}, "notes_on_the_results": {"notes": ["Through its 6 O, Bi shares edges with 3 Bi. That count leaves out Fr.", "The strongest bonds, judged by their lengths, form a three-dimensional network, which would be layers without the Fr–O bonds of 3.82 Å or more.", "The relaxed crystal is itself among the listed phases, one built by analogy with a form of NaBiO₃.", "No moments survive from a start with parallel spins.", "The band gap is indirect, from a point near k = (0.45, −0.13, 0.8) to Γ. The least direct gap lies at Γ. Here k is in the reciprocal axes of the conventional cell."]}, "run_times": {"relaxation_and_ground_state": ["The learned potential PET-MAD, first guess at the structure, which DFT may not use (10 atoms): 11 s on 4 vCPUs (AMD EPYC).", "r²SCAN single point, 3 runs (10 atoms): from 4 s (32 k-points) to 13 s (50 k-points, spin-polarised) on 4 vCPUs (AMD EPYC), summing to 26 s.", "r²SCAN relaxation (10 atoms, 50 k-points, 9 steps): 28 s on 4 vCPUs (AMD EPYC).", "r²SCAN single point with band energies, 3 runs (10 atoms, 49 k-points): from 9 s (bands at 64 k-points) to 15 s (bands at 15 k-points) on 4 vCPUs, summing to 38 s.", "r²SCAN+SOC single point with band energies (10 atoms, 32 k-points, bands at 10 k-points): 23 s on 16 vCPUs (Intel Xeon).", "Together these used 13 vCPU-minutes."]}}